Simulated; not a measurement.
{"formula": "Ni2Pt3", "space_group": "P-1", "property": "magnetic ground state among collinear orders", "method": {"name": "r²SCAN", "program": "dft", "known_error": "On metals of V to Ni other than oxides and halides in our tests, it told rightly whether a magnet has a net moment or is an antiferromagnet in 82 of 96, made strong magnets' net moments 14% too large on average, and gave moments to 13 of 22 that have no magnetic order. Its competing phases and elements may have used one too. Put on one zero, their energies agreed within 0.13 meV per atom in nine of ten, but about one magnetic run in fifty ended in another state."}, "notes": ["The moments are spins alone, and a site's is that within a sphere whose radius is about 0.4 of its atom's shortest bond.", "A label such as Ni1 counts that element's sites, in the structure's order.", "The values with spin–orbit coupling rest on a further run, with no atom moved and the spins started along c. All the others leave it out.", "Moments that are too large can reverse the polarisation's sign, as they do in iron.", "In our tests r²SCAN made most magnetic metals' net moments too large, a few by over half. A weak moment can be several times too large, and even a large one may not be real."], "caution": "Some of these results are doubtful; see the notes after them.", "values": {"magnetic_order": "ferromagnetic", "kind_of_order_is_decided_in_this_method": true, "net_moment_μB_per_formula_unit": 2.88, "magnetisation_T": 0.49, "site_moments_μB": {"Ni1": 1.0, "Ni2": 1.05, "Pt1": 0.36, "Pt2": 0.29, "Pt3": 0.35}, "spin_polarisation_at_fermi_level_percent": -58, "with_spin_orbit": {"sizes_of_spin_moments_μB": {"Ni": 0.99, "Pt": 0.31}, "net_spin_moment_μB_per_formula_unit": 2.74}, "without_it_on_the_same_k_points": {"sizes_of_spin_moments_μB": {"Ni": 1.03, "Pt": 0.34}, "net_spin_moment_μB_per_formula_unit": 2.88}, "list_of_orders": [{"order": "parallel spins", "energy_meV_per_magnetic_atom": 0}, {"order": "spins opposed in none of the Ni2–Ni2 pairs at 2.62 Å, none of the Ni1–Ni2 pairs at 2.62 Å, none of the Ni2–Ni2 pairs at 2.72 Å, none of the Ni1–Ni2 pairs at 2.72 Å and all of the Ni1–Ni1 pairs at 3.84 Å", "energy_meV_per_magnetic_atom": 34}, {"order": "spins opposed in none of the Ni2–Ni2 pairs at 2.62 Å, none of the Ni1–Ni2 pairs at 2.62 Å, all of the Ni2–Ni2 pairs at 2.72 Å, none of the Ni1–Ni2 pairs at 2.72 Å and none of the Ni1–Ni1 pairs at 3.84 Å", "energy_meV_per_magnetic_atom": 41}, {"order": "spins opposed in all of the Ni2–Ni2 pairs at 2.62 Å, none of the Ni1–Ni2 pairs at 2.62 Å, all of the Ni2–Ni2 pairs at 2.72 Å, none of the Ni1–Ni2 pairs at 2.72 Å and none of the Ni1–Ni1 pairs at 3.84 Å", "energy_meV_per_magnetic_atom": 66}]}, "structure": {"cell": {"a": 4.651, "b": 4.658, "c": 7.056, "alpha": 71.27, "beta": 71.46, "gamma": 81.29}, "sites": [["Ni", "2i", 0.2445, 0.2522, 0.2535], ["Ni", "2i", 0.2464, 0.6447, 0.4488], ["Pt", "2i", 0.2426, 0.054, 0.6356], ["Pt", "2i", 0.2504, 0.8473, 0.0574], ["Pt", "2i", 0.2602, 0.4597, 0.8361]], "relaxed_in": "r²SCAN", "starting_structure": "a calculated one from the Alexandria database"}, "ground_state": {"method": "r²SCAN", "program": "dft", "energy_above_hull_meV_per_atom": 40}, "notes_on_the_results": {"notes": ["By their coarse meshes of k-points, the list's energies can be several meV off.", "The polarisation is averaged over about 0.1 eV, and is negative since it favours the minority spin.", "This is the lowest state found from 34 collinear starts. The list's distances and energies, per Ni, are from rougher runs with fewer k-points, on the structure relaxed from parallel spins. With the two compared states relaxed and with the full k-points, the best other state lies 33 meV per Ni higher. The list leaves out further states, from +56 up."]}}